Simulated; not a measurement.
{"formula": "CsSnSb", "space_group": "P6_3mc", "property": "refractive index and optical absorption", "method": {"name": "r²SCAN+rVV10 by independent particles, moved to HSE06's gap, without excitons, local fields, phonons or spin–orbit coupling", "program": "dft", "known_error": "In our tests on 54 crystals with direct gaps over 1.2 eV, it missed the refractive index measured below the gap by 3% on average, while Abbe numbers were about a quarter too high, and absorption near the edge was often only half the measured."}, "notes": ["If p, d or f levels of Sb form a band edge, spin–orbit coupling mixes them, which can shrink the spread between polarisations.", "The remaining notes are on the crystal's structure and ground state.", "With spin–orbit coupling a gap in r²SCAN+rVV10 is usually too narrow, so it needn't be nearer the real one than the gap without."], "caution": "Some of these results are doubtful; see the notes after them.", "values": {"refractive_index_at_long_wavelengths": 3.24, "electronic_permittivity": 10.5, "refractive_index_at_589_nm": 3.82, "refractive_index_at_589_nm_by_polarisation": {"across c": 4.14, "along c": 3.1}, "birefringence_at_long_wavelengths": 0.347, "birefringence_at_589_nm": 1.042, "abbe_number": null, "onset_of_direct_absorption_at_1_per_μm_eV": 0.72, "onset_above_band_gap_eV": 0.11, "onset_of_direct_absorption_at_10_per_μm_eV": 1.85, "direct_absorption_at_589_nm_per_μm": 24, "efficiency_of_an_ideal_solar_cell_0.5_μm_thick_by_direct_absorption_percent": 16.6}, "structure": {"cell": {"a": 4.464, "c": 14.157}, "sites": [["Cs", "2b", "1/3", "2/3", 0], ["Sn", "2a", 0, 0, 0.2075], ["Sb", "2b", "1/3", "2/3", 0.3052]], "relaxed_in": "r²SCAN+rVV10", "starting_structure": "a calculated one, made by putting other elements into a structure from the Materials Project or the Crystallography Open Database and relaxing it with the learned potential PET-OMat"}, "ground_state": {"method": "r²SCAN+rVV10", "program": "dft", "energy_above_hull_meV_per_atom": 0, "magnetic_order": "none"}, "notes_on_the_results": {"notes": ["Every transition is moved up by 0.13 eV, which makes the least direct gap 0.64 eV, as in HSE06. The band gap in HSE06 is 0.61 eV, and without phonons nothing is absorbed between the two.", "The transition across r²SCAN+rVV10's least direct gap, at Γ, is allowed: its Kane energy 2|p|²/m is 1.40 eV, as a mean over polarisations (0.00 across c and 4.2 along c).", "Some polarisation reaches 1 per μm at 0.64 eV, and at 1.42 eV all of them do, a spread of 0.78 eV. By axis, it is first reached at 1.42 eV across c and 0.64 eV along c.", "Up to 8 eV, the mean ε₂, smoothed by 0.1 eV, has peaks of 21 at 3.1 eV, 13 at 4.1 eV and 4.5 at 6.1 eV.", "Light of 589 nm lies above the direct gap, so the index there is the real part of a complex one, which we haven't tested and which can change fast with the wavelength. The mean index doesn't rise from 656 nm to 486, where it is 4.03 and 4.01, so it has no Abbe number.", "Sunlight (AM1.5G) offers 61.7 mA/cm² above the band gap of 0.61 eV, of which a film 500 nm thick on a mirror, with no reflection at its front, absorbs 52.9. With only the radiative loss of a perfect absorber with that gap, a film's efficiency would be 16.6%.", "Spin–orbit coupling, which is left out, narrows the least direct gap by 0.12 eV, and may move the onsets by as much.", "The onsets share the error of HSE06's gap. In our tests on 27 semiconductors to which it gave under 1 eV, HSE06 missed the measured gap by 0.2 eV on average.", "The remaining notes are on the crystal's structure and ground state.", "In r²SCAN+rVV10, a gap as narrow as this crystal's is often half the real one, or less."]}, "run_times": {"this_property": ["HSE06 single point with band energies (6 atoms, 72 k-points, bands at 2 k-points): 48 s on 16 vCPUs (Intel Xeon).", "r²SCAN+rVV10 single point with independent-particle optics (6 atoms, 192 k-points, 80 bands, k·p interpolation between the k-points): 90 s on 4 vCPUs (Intel Xeon).", "r²SCAN+rVV10 single point with independent-particle optics (6 atoms, 192 k-points, 1 k-point for the optics, 12 empty bands): 51 s on 4 vCPUs (Intel Xeon).", "Together these used 22 vCPU-minutes."]}}